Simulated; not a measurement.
{"formula": "Sr2AgNpS5", "space_group": "Cmc2_1", "property": "refractive index and optical absorption", "method": {"name": "r²SCAN by independent particles, moved to HSE06's gap, without excitons, local fields, phonons or spin–orbit coupling", "program": "dft", "known_error": "We have no test on magnets, and in our tests on 54 other crystals with direct gaps over 1.2 eV, it missed the refractive index measured below the gap by 3% on average."}, "notes": ["In a magnet one shift for all transitions is crude, and those within an ion's own shell, which colour many such crystals, are missing. With Np, spin–orbit coupling could lower the edge by anything from almost nothing to about 1.2 eV, and no value from this spectrum is corrected for that. If p, d or f levels of Np form a band edge, spin–orbit coupling mixes them, which can brighten a weak or forbidden transition, though not one that parity forbids. r²SCAN misplaces the f levels of Np, so the transitions from or to them are unreliable.", "Spin–orbit coupling, which is left out, splits a partly filled f shell, and may change the gap and this spectrum markedly.", "The onsets share the error of HSE06's gap. We have no test on such magnets, and in our tests on four magnetic dioxides of actinides HSE06 missed the measured gap by 0.3 eV on average.", "Coordinates of k are in the reciprocal axes of the conventional cell.", "The remaining notes are on the crystal's structure and ground state.", "A partly filled 5f shell has several states in r²SCAN, and a calculation can end in one that is up to 0.1 eV per atom above the lowest, with another gap and another ranking of the magnetic orders.", "The ground state's moments on neptunium are the spins alone, without the orbital moments that spin–orbit coupling brings. The real moments on neptunium, and their order, may be quite different, or they may vanish.", "r²SCAN puts the filled 5f levels of neptunium too high and the empty ones too low, so the real gap may be much wider than r²SCAN's.", "With spin–orbit coupling a gap in r²SCAN is usually too narrow, so it needn't be nearer the real one than the gap without.", "r²SCAN can choose the wrong magnetic order, or give one to a crystal that really has none."], "caution": "Some of these results are doubtful; see the notes after them.", "structure": {"cell": {"a": 4.075, "b": 17.176, "c": 12.569}, "sites": [["Ag", "4a", 0, 0.0581, 0], ["Sr", "4a", 0, 0.3786, 0.129], ["Sr", "4a", 0, 0.3973, 0.7583], ["Np", "4a", 0, 0.2906, 0.4221], ["S", "4a", 0, 0.0036, 0.6754], ["S", "4a", 0, 0.1409, 0.4383], ["S", "4a", 0, 0.2036, 0.0642], ["S", "4a", 0, 0.218, 0.7807], ["S", "4a", 0, 0.4344, 0.385]], "relaxed_in": "r²SCAN", "starting_structure": "a calculated one from the Alexandria database"}, "values": {"refractive_index_at_long_wavelengths": 2.93, "electronic_permittivity": 8.58, "refractive_index_at_589_nm": 2.45, "refractive_index_at_589_nm_by_polarisation": {"along a": 2.33, "along b": 2.28, "along c": 2.73}, "birefringence_at_long_wavelengths": 0.503, "birefringence_at_589_nm": 0.454, "abbe_number": null, "onset_of_direct_absorption_at_1_per_μm_eV": 0.97, "onset_above_band_gap_eV": 0.16, "onset_of_direct_absorption_at_10_per_μm_eV": 1.2, "direct_absorption_at_589_nm_per_μm": 17, "efficiency_of_an_ideal_solar_cell_0.5_μm_thick_by_direct_absorption_percent": 24.4}, "ground_state": {"method": "r²SCAN", "program": "dft", "energy_above_hull_meV_per_atom": 69, "magnetic_order": "antiferromagnetic"}, "notes_on_the_results": {"notes": ["Every transition is moved up by 0.30 eV, which makes the least direct gap 0.86 eV, as in HSE06. The band gap in HSE06 is 0.81 eV, and without phonons nothing is absorbed between the two.", "The transition across r²SCAN's least direct gap, at the zone-boundary point k = (0, 1, 0), is weak: its Kane energy 2|p|²/m is 0.01 eV, as a mean over polarisations (0.04 along a, 0.00 along b and 0.00 along c). The first transition at that point whose mean Kane energy is 1 eV or more lies 2.78 eV higher.", "The polarisations' onsets lie close together: their spread, from where one reaches 1 per μm to where all do, is 0.02 eV.", "Up to 8 eV, the mean ε₂, smoothed by 0.1 eV, has peaks of 5.9 at 1.6 eV, 4.0 at 2.7 eV and 4.0 at 3.6 eV.", "Light of 589 nm lies above the direct gap, so the index there is the real part of a complex one, which we haven't tested and which can change fast with the wavelength. The mean index rises by 0.0822 from 656 to 486 nm, for an Abbe number of 17.6, which doesn't count, since the crystal absorbs at or near those wavelengths.", "Sunlight (AM1.5G) offers 53.9 mA/cm² above the band gap of 0.81 eV, of which a film 500 nm thick on a mirror, with no reflection at its front, absorbs 50.5 by direct transitions. With only the radiative loss of a perfect absorber with that gap, a film's efficiency would be 24.4%."]}, "run_times": {"this_property": ["HSE06 single point with band energies, 2 runs (18 atoms, 20 k-points, bands at 4 k-points, spin-polarised): 22 to 27 min each on 16 vCPUs (Intel Xeon).", "PBEsol+U single point, 2 runs (18 atoms, 10 k-points, spin-polarised): 47 s to 4.3 min each on 4 vCPUs (Intel Xeon).", "PBEsol+U search for the lowest filling of the orbitals (18 atoms, 10 k-points, spin-polarised, light settings): 3.1 min on 4 vCPUs (Intel Xeon).", "r²SCAN single point with independent-particle optics, 2 runs (18 atoms, 120 k-points, spin-polarised): 3.6 min (1 k-point for the optics, 71 empty bands) and 38 min (125 empty bands, k·p interpolation between the k-points) on 16 vCPUs (Intel Xeon).", "Together these used 25 vCPU-hours."]}}